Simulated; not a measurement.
{"film": "amorphous In–Ga–Zn oxide (In:Ga:Zn = 1:4:1)", "defect": "an oxygen vacancy", "method": "Plane-wave PAW DFT in VASP 6.6.1, with the potentials In_d, Ga_d_GW, Zn, O and H, at 450 eV, in a periodic amorphous cell of about 72 metal atoms, made self-consistent at the one k-point (¼, ¼, ¼). Each run begins with a rough one in PBEsol, which in a charged cell gives a BRMIX warning, as it starts from neutral atoms. Every run is a single point at a structure that r²SCAN relaxed in our DFT code, in a cell that a learned potential had quenched. A defect's structure is a minimum from a search about one site. It needn't be the lowest there, nor its charge the stable one. The cell has one defect for about 100 O, and a uniform background cancels any charge. Its O are matched to the perfect film's by the least movement, which also names any vacant site, and a distance from the defect is from the nearest of that site and its H. r²SCAN and LAK are meta-GGAs, and HSE06 is a screened hybrid. A shift is a core electron's binding energy, as XPS sees it, less its element's mean in the perfect cell. An initial-state shift has no hole, and is that of the depth of r²SCAN's 1s level, for the metals too. A shift with the hole comes from the cost in total energy of taking an electron from one atom's O 1s, In 3d, Ga 2p or Zn 2p shell and out of the cell, while the valence electrons relax, without spin, and the atoms and the other core electrons are held. That cost less the 1s level's depth is set against its mean over eight O, or two atoms of that metal, drawn at random from the perfect cell, and the difference is added to the initial-state shift. A defect's cell is aligned with the perfect one on the levels of the half of the atoms that lie furthest from the defect. The atoms described are any hydroxyl's O, the nearest metal to any H on metal and, where electrons are trapped, the nearby metal or pair of metals whose spheres gain most s electrons in r²SCAN. Beside an H, those must also match the metals that hold the electrons in our DFT code. If that leaves no O or no metal, the most changed one is added, which is that within 4 Å whose 1s level the defect moves most, up or down. In, Ga and Zn count as bonded to O within 2.65, 2.35 and 2.5 Å, and to H within 2.45, 2.2 and 2.25, and H to O within 1.3.", "film's_making": "The film is modelled by 8 cubic, periodic and stoichiometric cells of 174 atoms, with no surface and no hydrogen of their own. A learned potential cooled each from a melt, at 10 K/ps from 1,900 to 700 K, at no pressure. r²SCAN relaxed the cells to zero pressure, though a cube keeps a shear stress of about 1 GPa, and aged them: it put a vacancy (neutral, and +2) or a proton at each O, or a hydride beside each metal atom, relaxed, undid that and relaxed again, and kept any form that was over 0.04 eV lower with no O–O or metal–metal bond. A wider search can still find lower ones. A sputtered or ALD film isn't made so, and its structure may differ.", "known_errors": "An initial-state shift can have the wrong sign beside a defect: in our first 450 or so defects, r²SCAN's hole added 0.4 to 1.0 eV at a hydroxyl, and took 0.3 to 1.0 eV from a metal with trapped electrons, 0.2 ± 0.1 from a hydride's metal and 0.1 ± 0.2 from an O beside a vacancy. Beside a charged defect that was alone, with no free carriers, the shifts would be roughly 0.2 eV higher for each positive charge and lower for each negative one, which can be 100% of them, and that isn't added. The few drawn atoms leave the zero of the shifts with a hole unsure by about 0.04 eV, or 8% of a shift of 0.5 eV. In five defects' cells, a cutoff of 600 eV or four k-points moved r²SCAN's shifts by at most 0.01 eV, or 2% of their mean size. Between gases, such shifts were within about 5% of those of PySCF with all electrons, though each metal had only two or three gases. No larger cell was tried, and no second code has repeated a film.", "lab_check": "Against hydroxyls' measured O 1s shifts in eight crystalline hydroxides and oxyhydroxides, r²SCAN's were 14% (0.16 eV) off on average, mostly too small, which passes our bar of 25%. LAK's and HSE06's were 12% off. In amorphous InGaZnO₄, ZnGa₂O₄ and ZnAl₂O₄, seven separations of O 1s from a metal's line, less the same in that metal's own oxide, were 92% (0.23 eV) off in r²SCAN, which misses that bar, though the sources themselves scatter by 0.1 to 0.3 eV. The shifts of metal–metal bonds in GaSe and InSe had the right sign and were 33% too small, but are too few for a test. No shift at a vacancy or a hydride was checked.", "series": "XPS shifts: oxygen vacancies in amorphous In–Ga–Zn oxide (In:Ga:Zn = 1:4:1)", "cell": {"name": "cell 1, site 108", "atoms_with_no_defect": "In12 Ga48 Zn12 O102", "side_Å": 12.91, "film's_density_g/cm³": 5.53}, "charge": "+2", "metals_about_the_vacant_site_in_the_perfect_film": "InGa2", "atoms_within_4_Å_of_the_defect_or_described_below,_by_their_numbers_in_this_cell,_xyz_in_Å": "the vacant site: 0.00 0.00 0.00; Ga 34: 1.04 -1.37 0.10; O 171: 1.13 0.00 1.33; O 74: 0.25 -1.32 -1.52; Ga 30: 0.01 1.51 1.53; O 114: 0.58 1.87 -1.50; O 143: -1.42 2.05 0.50; O 102: -2.25 -0.93 1.14; In 7: -0.27 0.38 -2.78; Zn 65: -2.89 0.74 0.22; O 106: 2.79 -1.36 -0.48; O 107: 0.69 -2.84 1.18; O 128: 1.60 2.45 1.45; Ga 24: 2.92 0.86 1.41; O 100: -0.95 1.12 3.11; O 147: -1.92 1.74 -2.40; Ga 29: -0.98 -2.54 -2.28; Ga 36: -0.86 3.05 -1.64; Ga 27: -2.37 -2.71 0.70; Ga 39: -2.28 -0.19 2.91; O 83: 3.46 1.43 -0.25; O 149: -1.43 -3.46 -0.68; In 1: 2.22 3.00 -0.79; O 141: -1.56 -1.12 -3.30", "atoms": [{"line": "O 1s of atom 141", "is": "the most changed O within 4 Å", "neighbours_(and_how_many_O_each_metal_has)": "Ga at 1.85 Å (4 O), Zn at 1.89 Å (4 O), In at 2.05 Å (5 O)", "from_the_defect_Å": 3.82, "in_the_perfect_film": "Ga at 1.88 Å (4 O), Zn at 2.03 Å (4 O), Zn at 2.03 Å (4 O), In at 2.14 Å (6 O)", "moved_from_there_Å": 0.99, "initial-state_shift_in_r²SCAN_eV": -0.64, "of_which_the_change_from_the_perfect_film_eV": -0.99, "shift_with_the_hole_eV": {"r²SCAN": -0.64, "LAK": -0.69, "HSE06": -0.68}}, {"line": "Ga 2p of atom 30", "is": "the most changed metal within 4 Å", "neighbours": "O at 1.85, 1.85, 1.89 and 1.89 Å; nearest metal Ga at 2.98 Å", "from_the_defect_Å": 2.15, "in_the_perfect_film": "O at 1.82, 1.86, 1.86 and 1.93 Å; nearest metal Ga at 3.00 Å", "moved_from_there_Å": 0.4, "initial-state_shift_in_r²SCAN_eV": 0.69, "of_which_the_change_from_the_perfect_film_eV": 0.54, "shift_with_the_hole_eV": {"r²SCAN": 0.69, "LAK": 0.71, "HSE06": 0.73}}], "other_atoms_within_4_Å": {"columns": "the atom (and its neighbours), its distance from the defect in Å, its initial-state shift in r²SCAN, and the change in that from the perfect film, in eV", "rows": ["Ga 34 (4 O) 1.72 0.16 -0.04", "O 171 (Ga3, was InGa2) 1.75 0.57 0.32", "O 74 (InGa2) 2.03 0.19 -0.08", "O 114 (In2Ga, was In2Ga2) 2.46 -0.39 -0.14", "O 143 (Ga2Zn, was Ga3) 2.55 0.69 0.99", "O 102 (Ga2Zn) 2.69 0.71 -0.03", "In 7 (5 O, was 6 O) 2.82 -0.14 -0.26", "Zn 65 (4 O) 2.99 0.48 0.01", "O 106 (Ga3) 3.14 0.13 -0.34", "O 107 (InGa2) 3.15 0.45 -0.09", "O 128 (InGa2Zn) 3.27 0.42 0.09", "Ga 24 (5 O) 3.35 0.40 0.30", "O 100 (Ga3) 3.44 0.86 -0.08", "O 147 (InGa2) 3.53 -0.26 0.28", "Ga 29 (4 O) 3.55 0.10 -0.27", "Ga 36 (4 O, was 5 O) 3.57 0.05 0.20", "Ga 27 (4 O) 3.67 0.45 -0.07", "Ga 39 (5 O, was 4 O) 3.70 0.72 0.01", "O 83 (InGa2) 3.75 -0.09 -0.08", "O 149 (Ga3) 3.80 0.39 -0.12", "In 1 (6 O) 3.81 -0.37 -0.09"]}, "initial-state_shifts_in_r²SCAN_of_the_cell's_101_O": {"mean_change_from_the_perfect_film_of_the_13_within_4_Å_eV": -0.02, "greatest_eV": {"here": 1.24, "at_the_same_sites_in_the_perfect_film": 1.32}, "number_over_+0.8_eV": {"here": 4, "at_the_same_sites_in_the_perfect_film": 2}}, "rough_addition_to_the_shifts_beside_the_defect_if_it_were_alone,_with_no_background_or_free_carriers,_as_a_point_charge_in_the_film's_calculated_static_permittivity_eV": 0.44, "mean_seconds_for_one_hole_on_16_vCPUs,_with_the_last_two_starting_from_r²SCAN's_orbitals": {"the start in PBEsol": 226, "r²SCAN": 374, "LAK": 385, "HSE06": 2310}, "run_times": ["r²SCAN ground state, with core levels and field gradients, in VASP, 2 runs (173 to 174 atoms): 453 to 562 s each on 16 vCPUs (AMD EPYC, Intel Xeon).", "single points with a core hole in r²SCAN, then LAK, then HSE06, in VASP, 2 runs (173 atoms): 3,194 to 3,401 s each on 16 vCPUs (AMD EPYC, Intel Xeon).", "LAK ground state, with core levels and field gradients, in VASP (173 atoms): 762 s on 16 vCPUs (Intel Xeon).", "HSE06 ground state, with core levels and field gradients, in VASP (173 atoms): 3,741 s on 16 vCPUs (AMD EPYC)."]}